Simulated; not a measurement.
{"formula": "Rb2CaYbSb2", "space_group": "P-4m2", "property": "electric field gradients and quadrupole couplings", "method": {"name": "r²SCAN+rVV10", "program": "dft", "known_error": "In our tests on 74 crystals, 83 quadrupole couplings of various elements lay typically 10% from the measured ones, and within 25% four times in five, though small ones can be far off."}, "notes": ["The gradients are for atoms at rest. Vzz is the tensor's principal value of largest size. A coupling is the size of eQVzz/h, for the isotope's tabulated quadrupole moment Q (Stone, IAEA, INDC(NDS)-0833, 2021).", "Spin–orbit coupling is left out, which can move the gradients at and beside Yb and Sb. In our tests it moved some heavy elements' by next to nothing, and Bi's in Bi₂Se₃ by over half.", "The remaining notes are on the crystal's structure and ground state.", "r²SCAN binds trivalent Yb too weakly, by about 0.6 eV for each Yb atom beyond its usual error, and divalent YbCl₂ by 0.4, in our tests against measurement.", "r²SCAN puts ytterbium's filled 4f states too high, so the real gap may be much wider than r²SCAN's.", "With spin–orbit coupling a gap in r²SCAN+rVV10 is usually too narrow, so it needn't be nearer the real one than the gap without."], "structure": {"cell": {"a": 5.315, "c": 8.468}, "sites": [["Rb", "2g", 0, 0.5, 0.3651], ["Ca", "1a", 0, 0, 0], ["Yb", "1b", 0.5, 0.5, 0], ["Sb", "2g", 0, 0.5, 0.803]], "relaxed_in": "r²SCAN+rVV10", "starting_structure": "a calculated one from the Open Quantum Materials Database"}, "values": {"sites": {"Rb": {"Vzz_1e21_V_per_m2": -0.33, "asymmetry": 0.52, "isotope": "87Rb", "quadrupole_coupling_size_MHz": 1.07, "highest_NQR_line_MHz": 0.556}, "Ca": {"Vzz_1e21_V_per_m2": 1.52, "asymmetry": 0.0, "isotope": "43Ca", "quadrupole_coupling_size_MHz": 1.5, "highest_NQR_line_MHz": 0.321}, "Yb": {"Vzz_1e21_V_per_m2": null}, "Sb": {"Vzz_1e21_V_per_m2": 4.38, "asymmetry": 0.05, "Vzz_axis": "along c", "isotope": "121Sb", "quadrupole_coupling_size_MHz": 57.5, "highest_NQR_line_MHz": 17.2}}}, "ground_state": {"method": "r²SCAN+rVV10", "program": "dft", "energy_above_hull_meV_per_atom": 2, "magnetic_order": "none"}, "notes_on_the_results": {"notes": ["In 10²¹ V/m², Vzz comes out as +7.67 (asymmetry 0.00) at Yb. That isn't given as a value, since the f shell may be partly filled, and this calculation can't be relied on for which of its orbitals are filled.", "By Löwdin's projections, Sb's p orbital along the axis of Vzz holds 1.43 electrons, and the two across it 1.46 each on average. These counts move charge from anions to cations, so they compare only between sites with like neighbours, and to about 0.03 electron. In our tests an imbalance of under 0.2 electron followed the gradient poorly.", "The remaining notes are on the crystal's structure and ground state.", "Spin–orbit coupling takes the ground state's density of states at the Fermi level from 0.00 to 2.51 per eV per atom."]}, "run_times": {"this_property": ["r²SCAN+rVV10 single point with electric field gradients (6 atoms, 150 k-points): 15 s on 4 vCPUs (AMD EPYC).", "r²SCAN+rVV10 single point (6 atoms, 150 k-points): 30 s on 4 vCPUs (AMD EPYC).", "Together these used 3.0 vCPU-minutes."]}}